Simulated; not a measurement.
{"series": "Core levels of the products of the adsorption of the dimethylaminosilanes on bare β-Si₃N₄(0001)", "what_changes": "the number of amino groups", "about": "These values are gathered from the members' own records, and the series may have further members that aren't given here. A pair of members is compared in the methods that have both. The methods disagree on it if two put it in opposite orders, each by more than any stated margin, and it's otherwise too close to tell if one is within that margin. Signs are counted likewise. A percentage is null where the mean size is within the margin. Agreement between methods doesn't show that they're right.", "quantities": [{"quantity": "Si 2p3/2 binding energy from the clean face's vacuum level, in eV", "methods_and_checks": ["Plane-wave PAW DFT in VASP 6.6.1, as the difference of total energies with and without a core hole, corrected on a surface for the hole's periodic images. Each functional takes the same structure, which r²SCAN+rVV10 in our DFT code relaxed, mostly from a learned potential's proposal. Each element's binding energies are tied to one measured line, so the functionals' agreement on their size shows little, and it's their changes between members that test them. The runs have a frozen core, and on our test molecules r²SCAN's 2p shifts of Al, Si, P and S were on average 6 to 7% larger than all-electron PySCF's, by up to 0.6 eV, and some metals' were off by as large a share or more. A small shift whose initial- and final-state parts nearly cancel can be off by a larger one. A member with unlike atoms of an element gives the sort that its note names. Unless the quantity names an element, that atom can be of another element from one member to the next, as the one that binds comes first. Outside metals each face has its own zero, its vacuum level, so a change of binding energy between faces includes that of their potentials, and spectra wouldn't show it as it stands. Members can differ in their site and coverage, and their own records have the known errors."], "members": [{"member": "SiH4", "note": "2p3/2 of Si in SiH3, bonded to 3 H, and to N of the surface; its sort is unchecked against measurements", "r²SCAN": 107.49, "HSE06": 107.61, "PBEsol": 107.36}, {"member": "SiH3(NMe2)", "note": "2p3/2 of Si in C2H8NSi, bonded to 2 H and N, and to N of the surface; its sort is unchecked against measurements", "r²SCAN": 107.44, "HSE06": 107.48, "PBEsol": 107.35}, {"member": "SiH(NMe2)3", "note": "2p3/2 of Si in C6H18N3Si, bonded to H and 3 N, and to N of the surface; its sort is unchecked against measurements", "r²SCAN": 107.41, "HSE06": 107.52, "PBEsol": 107.29}], "agreement": {"margin": 0.1, "all methods": {"on_each_member's_sign": {"agree": 3, "disagree": 0}, "on_each_pair's_order": {"agree": 0, "disagree": 0, "too_close_to_tell": 3}}, "HSE06 against r²SCAN": {"on_each_member's_sign": {"agree": 3, "disagree": 0}, "on_each_pair's_order": {"agree": 0, "disagree": 0, "too_close_to_tell": 3}, "mean_difference": 0.09, "mean_absolute_difference_as_percent_of_the_mean_size": 0.1, "mean_absolute_difference_in_changes_between_members_as_percent_of_their_mean_size": null}, "PBEsol against r²SCAN": {"on_each_member's_sign": {"agree": 3, "disagree": 0}, "on_each_pair's_order": {"agree": 0, "disagree": 0, "too_close_to_tell": 3}, "mean_difference": -0.113, "mean_absolute_difference_as_percent_of_the_mean_size": 0.1, "mean_absolute_difference_in_changes_between_members_as_percent_of_their_mean_size": null}}}, {"quantity": "shift of the named atom's line from the free molecule's, in eV", "methods_and_checks": ["Plane-wave PAW DFT in VASP 6.6.1, as the difference of total energies with and without a core hole, corrected on a surface for the hole's periodic images. Each functional takes the same structure, which r²SCAN+rVV10 in our DFT code relaxed, mostly from a learned potential's proposal. Each element's binding energies are tied to one measured line, so the functionals' agreement on their size shows little, and it's their changes between members that test them. The runs have a frozen core, and on our test molecules r²SCAN's 2p shifts of Al, Si, P and S were on average 6 to 7% larger than all-electron PySCF's, by up to 0.6 eV, and some metals' were off by as large a share or more. A small shift whose initial- and final-state parts nearly cancel can be off by a larger one. A member with unlike atoms of an element gives the sort that its note names. Unless the quantity names an element, that atom can be of another element from one member to the next, as the one that binds comes first. Outside metals each face has its own zero, its vacuum level, so a change of binding energy between faces includes that of their potentials, and spectra wouldn't show it as it stands. Members can differ in their site and coverage, and their own records have the known errors."], "members": [{"member": "SiH4", "note": "2p3/2 of Si in SiH3, bonded to 3 H, and to N of the surface; counted from free SiH4's Si bonded to 4 H; its sort is unchecked against measurements", "r²SCAN": 0.39, "HSE06": 0.51, "PBEsol": 0.26}, {"member": "SiH3(NMe2)", "note": "2p3/2 of Si in C2H8NSi, bonded to 2 H and N, and to N of the surface; counted from free SiH3(NMe2)'s Si bonded to 3 H and N; its sort is unchecked against measurements", "r²SCAN": 0.73, "HSE06": 0.76, "PBEsol": 0.67}, {"member": "SiH(NMe2)3", "note": "2p3/2 of Si in C6H18N3Si, bonded to H and 3 N, and to N of the surface; counted from free SiH(NMe2)3's Si bonded to H and 3 N; its sort is unchecked against measurements", "r²SCAN": 1.25, "HSE06": 1.31, "PBEsol": 1.21}], "agreement": {"margin": 0.1, "all methods": {"on_each_member's_sign": {"agree": 3, "disagree": 0}, "on_each_pair's_order": {"agree": 3, "disagree": 0}}, "HSE06 against r²SCAN": {"on_each_member's_sign": {"agree": 3, "disagree": 0}, "on_each_pair's_order": {"agree": 3, "disagree": 0}, "mean_difference": 0.07, "mean_absolute_difference_as_percent_of_the_mean_size": 8.9, "mean_absolute_difference_in_changes_between_members_as_percent_of_their_mean_size": 10.5}, "PBEsol against r²SCAN": {"on_each_member's_sign": {"agree": 3, "disagree": 0}, "on_each_pair's_order": {"agree": 3, "disagree": 0}, "mean_difference": -0.0767, "mean_absolute_difference_as_percent_of_the_mean_size": 9.7, "mean_absolute_difference_in_changes_between_members_as_percent_of_their_mean_size": 10.5}}}, {"quantity": "shift from the substrate's own line, of a surface atom that the species has changed, in eV", "methods_and_checks": ["Plane-wave PAW DFT in VASP 6.6.1, as the difference of total energies with and without a core hole, corrected on a surface for the hole's periodic images. Each functional takes the same structure, which r²SCAN+rVV10 in our DFT code relaxed, mostly from a learned potential's proposal. Each element's binding energies are tied to one measured line, so the functionals' agreement on their size shows little, and it's their changes between members that test them. The runs have a frozen core, and on our test molecules r²SCAN's 2p shifts of Al, Si, P and S were on average 6 to 7% larger than all-electron PySCF's, by up to 0.6 eV, and some metals' were off by as large a share or more. A small shift whose initial- and final-state parts nearly cancel can be off by a larger one. A member with unlike atoms of an element gives the sort that its note names. Unless the quantity names an element, that atom can be of another element from one member to the next, as the one that binds comes first. Outside metals each face has its own zero, its vacuum level, so a change of binding energy between faces includes that of their potentials, and spectra wouldn't show it as it stands. Members can differ in their site and coverage, and their own records have the known errors."], "members": [{"member": "SiH4", "note": "1s of surface N bonded to 2 Si, and to Si of the species; its sort is unchecked against measurements", "r²SCAN": 0.97, "HSE06": 0.96, "PBEsol": 0.92}, {"member": "SiH3(NMe2)", "note": "2p3/2 of surface Si bonded to 3 N, and to N of the species; its sort is unchecked against measurements", "r²SCAN": 0.24, "HSE06": 0.28, "PBEsol": 0.24}, {"member": "SiH(NMe2)3", "note": "2p3/2 of surface Si bonded to 3 N, and to N of the species; its sort is unchecked against measurements", "r²SCAN": 0.73, "HSE06": 0.78, "PBEsol": 0.7}], "agreement": {"margin": 0.1, "all methods": {"on_each_member's_sign": {"agree": 3, "disagree": 0}, "on_each_pair's_order": {"agree": 3, "disagree": 0}}, "HSE06 against r²SCAN": {"on_each_member's_sign": {"agree": 3, "disagree": 0}, "on_each_pair's_order": {"agree": 3, "disagree": 0}, "mean_difference": 0.0267, "mean_absolute_difference_as_percent_of_the_mean_size": 5.2, "mean_absolute_difference_in_changes_between_members_as_percent_of_their_mean_size": 8.2}, "PBEsol against r²SCAN": {"on_each_member's_sign": {"agree": 3, "disagree": 0}, "on_each_pair's_order": {"agree": 3, "disagree": 0}, "mean_difference": -0.0267, "mean_absolute_difference_as_percent_of_the_mean_size": 4.1, "mean_absolute_difference_in_changes_between_members_as_percent_of_their_mean_size": 6.8}}}, {"quantity": "N 1s binding energy from the clean face's vacuum level, in eV", "methods_and_checks": ["Plane-wave PAW DFT in VASP 6.6.1, as the difference of total energies with and without a core hole, corrected on a surface for the hole's periodic images. Each functional takes the same structure, which r²SCAN+rVV10 in our DFT code relaxed, mostly from a learned potential's proposal. Each element's binding energies are tied to one measured line, so the functionals' agreement on their size shows little, and it's their changes between members that test them. The runs have a frozen core, and on our test molecules r²SCAN's 2p shifts of Al, Si, P and S were on average 6 to 7% larger than all-electron PySCF's, by up to 0.6 eV, and some metals' were off by as large a share or more. A small shift whose initial- and final-state parts nearly cancel can be off by a larger one. A member with unlike atoms of an element gives the sort that its note names. Unless the quantity names an element, that atom can be of another element from one member to the next, as the one that binds comes first. Outside metals each face has its own zero, its vacuum level, so a change of binding energy between faces includes that of their potentials, and spectra wouldn't show it as it stands. Members can differ in their site and coverage, and their own records have the known errors."], "members": [{"member": "SiH3(NMe2)", "note": "1s of N in C2H8NSi, bonded to 2 C and Si, and to Si of the surface; its sort is unchecked against measurements", "r²SCAN": 406.21, "HSE06": 406.28, "PBEsol": 406.3}, {"member": "SiH(NMe2)3", "note": "1s of N in C6H18N3Si, bonded to 2 C and Si, and to Si of the surface; the mean of 1 at 404.95 and 1 at 405.59 in r²SCAN; its sort is unchecked against measurements", "r²SCAN": 405.27, "HSE06": 405.33, "PBEsol": 405.4}], "agreement": {"margin": 0.1, "all methods": {"on_each_member's_sign": {"agree": 2, "disagree": 0}, "on_each_pair's_order": {"agree": 1, "disagree": 0}}, "HSE06 against r²SCAN": {"on_each_member's_sign": {"agree": 2, "disagree": 0}, "on_each_pair's_order": {"agree": 1, "disagree": 0}, "mean_difference": 0.065, "mean_absolute_difference_as_percent_of_the_mean_size": 0.0, "mean_absolute_difference_in_changes_between_members_as_percent_of_their_mean_size": 1.1}, "PBEsol against r²SCAN": {"on_each_member's_sign": {"agree": 2, "disagree": 0}, "on_each_pair's_order": {"agree": 1, "disagree": 0}, "mean_difference": 0.11, "mean_absolute_difference_as_percent_of_the_mean_size": 0.0, "mean_absolute_difference_in_changes_between_members_as_percent_of_their_mean_size": 4.3}}}, {"quantity": "C 1s binding energy from the clean face's vacuum level, in eV", "methods_and_checks": ["Plane-wave PAW DFT in VASP 6.6.1, as the difference of total energies with and without a core hole, corrected on a surface for the hole's periodic images. Each functional takes the same structure, which r²SCAN+rVV10 in our DFT code relaxed, mostly from a learned potential's proposal. Each element's binding energies are tied to one measured line, so the functionals' agreement on their size shows little, and it's their changes between members that test them. The runs have a frozen core, and on our test molecules r²SCAN's 2p shifts of Al, Si, P and S were on average 6 to 7% larger than all-electron PySCF's, by up to 0.6 eV, and some metals' were off by as large a share or more. A small shift whose initial- and final-state parts nearly cancel can be off by a larger one. A member with unlike atoms of an element gives the sort that its note names. Unless the quantity names an element, that atom can be of another element from one member to the next, as the one that binds comes first. Outside metals each face has its own zero, its vacuum level, so a change of binding energy between faces includes that of their potentials, and spectra wouldn't show it as it stands. Members can differ in their site and coverage, and their own records have the known errors."], "members": [{"member": "SiH3(NMe2)", "note": "1s of C in C2H8NSi, bonded to 3 H and N; its sort is unchecked against measurements", "r²SCAN": 291.81, "HSE06": 291.84, "PBEsol": 291.75}, {"member": "SiH(NMe2)3", "note": "1s of C in C6H18N3Si, bonded to 2 H and N, and to Si of the surface; its sort is unchecked against measurements", "r²SCAN": 290.3, "HSE06": 290.34, "PBEsol": 290.39}], "agreement": {"margin": 0.1, "all methods": {"on_each_member's_sign": {"agree": 2, "disagree": 0}, "on_each_pair's_order": {"agree": 1, "disagree": 0}}, "HSE06 against r²SCAN": {"on_each_member's_sign": {"agree": 2, "disagree": 0}, "on_each_pair's_order": {"agree": 1, "disagree": 0}, "mean_difference": 0.035, "mean_absolute_difference_as_percent_of_the_mean_size": 0.0, "mean_absolute_difference_in_changes_between_members_as_percent_of_their_mean_size": 0.7}, "PBEsol against r²SCAN": {"on_each_member's_sign": {"agree": 2, "disagree": 0}, "on_each_pair's_order": {"agree": 1, "disagree": 0}, "mean_difference": 0.015, "mean_absolute_difference_as_percent_of_the_mean_size": 0.0, "mean_absolute_difference_in_changes_between_members_as_percent_of_their_mean_size": 9.9}}}]}